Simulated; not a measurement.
{"formula": "Ag2Zn3F8", "space_group": "C2/m", "property": "point defect", "of": {"defect": "Ag vacancy"}, "method": {"name": "HSE06 supercell at one k-point, with the atoms held where r²SCAN left them after a search in PBEsol, and corrected for its size", "program": "VASP 6.6.1, with our DFT code for the band gap and the permittivities, and pydefect 0.10.1 for the correction", "known_error": "This sort of defect wasn't checked systematically, but donors' levels deeper than 0.1 eV were 0.3 eV from measured ones on average, and anion vacancies' 0.5 eV; it binds localised holes less deeply than our study in r²SCAN, by up to 2 eV in the widest gaps."}, "notes": ["Charges from +1 to −1 were calculated, in a supercell of 78 atoms whose images lie 10.6 Å apart. There, at one mean-value k-point, away from Γ, VASP relaxed seven defect structures with PBEsol, and then, with r²SCAN, the best at each charge that the defect held. A relaxation stops, often at its first step in the second functional, once it is predicted to gain under 4 meV more in the first or 8 meV in the second, and that gain is counted. One that runs out of steps may have up to 50 meV left. The size correction (after Kumagai and Oba) uses a static permittivity of 6.9 to 8.3 by axis.", "The remaining notes are on the crystal's structure and ground state.", "r²SCAN puts Cu's and Ag's filled d levels too high, so such a compound's gap is typically 1 to 2 eV too narrow, and can close."], "caution": "Some of these results are doubtful; see the notes after them.", "values": {"host_band_gap_eV": 3.6, "stable_charges": [0, -1], "further_charges_may_be_stable": true, "transition_levels": [{"charges": "0/-1", "above_valence_band_eV": 0.64, "below_conduction_band_eV": 2.96}]}, "structure": {"cell": {"a": 10.942, "b": 6.244, "c": 5.277, "beta": 92.03}, "sites": [["Ag", "4i", 0.2786, 0, 0.9839], ["Zn", "2a", 0, 0, 0], ["Zn", "4h", 0, 0.2585, 0.5], ["F", "4i", 0.0974, 0, 0.6749], ["F", "4i", 0.3969, 0, 0.3633], ["F", "8j", 0.0988, 0.223, 0.1886]], "relaxed_in": "r²SCAN", "starting_structure": "a calculated one from the Alexandria database"}, "ground_state": {"method": "r²SCAN", "program": "our DFT code", "energy_above_hull_meV_per_atom": 57, "magnetic_order": "none"}, "notes_on_the_results": {"notes": ["VASP then ran HSE06 on two of the defect's structures and on the perfect cell, with the atoms held. Those are the states that were stable in r²SCAN or might become so, and the hybrid hasn't tested any other charge. The valence-band top is the perfect cell's highest level, moved by r²SCAN's step from its k-point to the true top, and the gap of 3.6 eV is HSE06's by our DFT code.", "As the Fermi level rises through the gap, the defect's charge goes from 0 to −1. (0/−1) lies 0.64 eV above the valence-band top and 2.96 eV below the conduction-band bottom. No positive state was found to be stable in the gap (but no starting structure put a second hole into the first one's distortion).", "Counting from the valence-band top, the study from r²SCAN's energies, in the same gap, has (0/−1) at 1.97 eV. That study's energy at a charge of 0 isn't plain r²SCAN's, whose self-interaction tends to spread a carrier. The trapped hole's energy is taken from its orbital, as calculated in the same structure without that carrier.", "At a charge of −1, its 6 nearest F (at first 2.35 to 2.67 Å away) move about 0.05 Å outwards. At a charge of 0, with one unpaired electron and 64% of the atoms' spin on one Ag, its 6 nearest F (at first 2.35 to 2.67 Å away) move by up to 0.1 Å outwards and 0.1 Å inwards.", "With self-interaction taken out, the study in r²SCAN traps a hole 1.97 eV from the valence-band top, at a charge of 0. Methods can differ by half an eV or more on such a carrier, even on one structure.", "HSE06 often makes so wide a gap too narrow, by a few tenths of an eV or, in the widest, by over 2 eV, so levels may lie further from one edge or both than is given, and one just inside the true gap may be missed."]}, "run_times": {"this_property": ["Our DFT code, r²SCAN single point (13 atoms, 50 k-points): 7 s on 4 vCPUs (Intel Xeon).", "Our DFT code, HSE06 single point (13 atoms, 50 k-points): 31 s on 16 vCPUs (AMD EPYC).", "Our DFT code, r²SCAN single point with band energies (13 atoms, 135 k-points, bands at 4 k-points): 11 s on 4 vCPUs (Intel Xeon).", "Our DFT code, r²SCAN DFPT Γ-point phonons, permittivity and Born charges with their ground state (13 atoms, 90 k-points, further k-points of its own for the field's response): 63 s on 16 vCPUs (Intel Xeon).", "pydefect, finite-size charge corrections, 16 runs: 2 to 4 s each on 4 vCPUs, summing to 35 s.", "Its runs, timed or not, include those on the perfect crystal, and the semilocal search for the defect's structures."]}}